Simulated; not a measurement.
{"formula": "Ta2WCr", "space_group": "Fm-3m", "property": "plasma frequency and Fermi velocity", "method": {"name": "r²SCAN", "program": "The DFT code and BoltzTraP2 26.3.1", "known_error": "In our tests on 28 metals, its plasma frequencies missed the measured ones by 13% in the median and were mostly too high, most of all in the magnets Fe and FeSn, at 1.7 and 2.6 times the measured."}, "notes": ["BoltzTraP2 interpolated the bands from 168 irreducible k-points. The sums over the Fermi surface are at 300 K, without spin–orbit coupling. The plasma frequency is Drude's, unscreened. All electrons are taken to have one mean free path λ, which isn't calculated. Correlations that make electrons heavier are left out.", "These are the figures of the magnetic order that is given, and can change much with that order.", "The remaining notes are on the crystal's structure and ground state.", "r²SCAN puts the magnetic metals Cr, Fe and Co too low in energy beside many of their compounds, so one that has been made can seem unstable, most of all where that element is among its competing phases.", "r²SCAN can give a metal moments that are too large, or that the real one lacks, and can choose the wrong order."], "caution": "The crystal's structure or ground state is in some doubt; see the notes after the results.", "structure": {"cell": {"a": 6.352}, "sites": [["Ta", "8c", 0.25, 0.25, 0.25], ["W", "4a", 0, 0, 0], ["Cr", "4b", 0.5, 0.5, 0.5]], "relaxed_in": "r²SCAN", "starting_structure": "a calculated one from the Alexandria database"}, "values": {"plasma_frequency_eV": 5.76, "rms_fermi_velocity_1e5_m_per_s": 4.79, "resistivity_times_mean_free_path_1e-16_ohm_m2": 7.85}, "ground_state": {"method": "r²SCAN", "program": "dft", "energy_above_hull_meV_per_atom": 89, "magnetic_order": "antiferromagnetic"}, "notes_on_the_results": {"notes": ["On their own k-mesh, these sums have 0.88 states per eV and atom at the Fermi level.", "The remaining notes are on the crystal's structure and ground state.", "In its magnetic order, a distortion strains the crystal by up to 0.7%, which is averaged out in the structure that is given."]}, "run_times": {"this_property": ["r²SCAN single point with band energies, 3 runs (8 atoms, 640 k-points, spin-polarised): from 14 s (bands at 72 k-points) to 19 s (bands at 320 k-points) on 16 vCPUs (Intel Xeon), summing to 47 s.", "BoltzTraP2, band interpolation and Boltzmann transport, 2 runs (8 atoms, 16 bands): 12 s (72 irreducible k-points) and 12 s (168 irreducible k-points) on 4 vCPUs (AMD EPYC).", "Together these used 14 vCPU-minutes."]}}